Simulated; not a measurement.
{"formula": "Ca5Cu2Rh2O12", "space_group": "P1", "property": "magnetic ground state among collinear orders", "method": {"name": "r²SCAN", "program": "dft", "known_error": "On oxides and halides that come out as metals without a U in our tests, it told rightly whether a magnet has a net moment or is an antiferromagnet in 25 of 44, and gave moments to 32 of 38 that have no magnetic order. Its competing phases and elements may have used any of our builds. Put on one zero, their energies agreed within 0.13 meV per atom in nine of ten, but about one magnetic run in fifty ended in another state."}, "notes": ["The moments are spins alone, and a site's is that within a sphere whose radius is about 0.4 of its atom's shortest bond. That holds only a third to three quarters of a 4d or 5d ion's spin.", "A label such as Cu1 counts that element's sites, in the structure's order.", "The polarisation is averaged over about 0.1 eV.", "r²SCAN binds monovalent Cu in oxides too weakly against divalent Cu and the metal, by about 0.1 eV for each Cu atom in our test against measurement. So it makes Cu₂O unstable against CuO and Cu, though the real one is stable.", "Without a U, r²SCAN can turn an insulating oxide or halide with moments into a metal.", "r²SCAN can give a metal moments that are too large, or that the real one lacks, and can choose the wrong order."], "caution": "Some of these results are doubtful; see the notes after them.", "values": {"magnetic_order": "ferrimagnetic", "kind_of_order_is_decided_in_this_method": false, "net_moment_μB_per_formula_unit": 0.0, "site_moments_μB": {"Cu1": 0.05, "Rh1": 0.47, "Rh2": -0.52, "O2": 0.19, "O5": 0.06, "O6": -0.06, "O8": -0.13, "O11": -0.07}, "spin_polarisation_at_fermi_level_percent": 71, "whole_band_gap_of_the_insulating_spin_eV": 0.19, "list_of_orders": [{"order": "parallel spins", "energy_meV_per_magnetic_atom": 0}, {"order": "the ground state's order (spins opposed in all of the Rh1–Rh2 pairs at 5.37 Å, all at 5.42 Å and all at 5.58 Å)", "energy_meV_per_magnetic_atom": 2.3}, {"order": "spins opposed in none of the Rh1–Rh2 pairs at 5.37 Å, all at 5.42 Å and all at 5.58 Å", "energy_meV_per_magnetic_atom": 5.2}, {"order": "spins opposed in all of the Rh1–Rh2 pairs at 5.37 Å, none at 5.42 Å and none at 5.58 Å", "energy_meV_per_magnetic_atom": 7.0}]}, "structure": {"cell": {"a": 6.328, "b": 6.463, "c": 6.501, "alpha": 93.01, "beta": 90.39, "gamma": 91.62}, "sites": [["Ca", "1a", 0, 0, 0], ["Ca", "1a", 0.1102, 0.8681, 0.5102], ["Ca", "1a", 0.4899, 0.2047, 0.8237], ["Ca", "1a", 0.6063, 0.7056, 0.6567], ["Ca", "1a", 0.864, 0.4727, 0.1423], ["Cu", "1a", 0.4859, 0.7628, 0.2113], ["Cu", "1a", 0.9949, 0.4079, 0.578], ["Rh", "1a", 0.2332, 0.5975, 0.8928], ["Rh", "1a", 0.7304, 0.0894, 0.3969], ["O", "1a", 0.0245, 0.2007, 0.3751], ["O", "1a", 0.1535, 0.3197, 0.9594], ["O", "1a", 0.1938, 0.7254, 0.1802], ["O", "1a", 0.2785, 0.4912, 0.6077], ["O", "1a", 0.3054, 0.8874, 0.8138], ["O", "1a", 0.4508, 0.9526, 0.4257], ["O", "1a", 0.5346, 0.5743, 0.9918], ["O", "1a", 0.6901, 0.1605, 0.1117], ["O", "1a", 0.7111, 0.3822, 0.5148], ["O", "1a", 0.7727, 0.7924, 0.2873], ["O", "1a", 0.8007, 0.0173, 0.6841], ["O", "1a", 0.9456, 0.6245, 0.7711]], "relaxed_in": "r²SCAN", "starting_structure": "a calculated one from the Materials Project"}, "ground_state": {"method": "r²SCAN", "program": "dft", "energy_above_hull_meV_per_atom": 97}, "notes_on_the_results": {"notes": ["By their coarse meshes of k-points, the list's energies can be several meV off.", "The magnetic order is undecided, since the lowest states are too close to rank with confidence. One of them has a net moment of 2.0 μB per formula unit, and the values are for another. Spins are opposed in all of the Rh1–Rh2 pairs at 5.38 Å and in all at 5.43 Å.", "This is the lowest state found from 14 collinear starts. The list's distances and energies, per Rh, are from rougher runs with fewer k-points, on the structure relaxed from parallel spins. With the two compared states relaxed and with the full k-points, this state lies 0.4 meV per Rh below parallel spins. The list leaves out further states, from +7.6 up.", "It is a half-metal, with its gap in the spin of the negative moments. The polarisation's average reaches an edge of that gap, so the polarisation isn't a half-metal's 100% in the other spin, and the crystal may only be near one.", "The ground state leaves out spin–orbit coupling, which is strong on Rh, and can change or remove the moments, and with them the order and any gap."]}}